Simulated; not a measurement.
{"title": "SiH₃* + H* → SiH₂* + H₂(g), at two neighbouring top atoms (Si–SiH₃ and Si–H) on otherwise H-covered 4H-SiC(0001)", "sort": "elimination from an adsorbed fragment", "process": "epitaxy on 4H-SiC from the vapour, or its doping, pretreatment or contamination", "equation": "SiH₃* + H* → SiH₂* + H₂(g)", "surface": "H-covered 4H-SiC(0001): the face that ends in Si. Each dangling bond bears H, except at the reacting site. The site is two neighbouring top atoms (Si and Si), of which the first bears SiH₃ and the second H. In the equation, * marks a group on the surface.", "series": [{"series": "elimination from an adsorbed fragment, as the reaction changes (crystal: 4H-SiC; face: (0001); cover of the other sites: H; site: two neighbouring top atoms)", "what_changes": "the reaction", "here": "SiH₃* + H* → SiH₂* + H₂(g), at two neighbouring top atoms (Si–SiH₃ and Si–H)"}, {"series": "elimination from an adsorbed fragment, as the face changes (reaction: SiH₃* + H* → SiH₂* + H₂(g); crystal: 4H-SiC; cover of the other sites: H)", "what_changes": "the face", "here": "(0001), at two neighbouring top atoms (Si–SiH₃ and Si–H)"}], "method": {"slab": "The slab has 8 atomic layers, and was built at the bulk's r²SCAN+rVV10 lattice constants. Its lowest two layers are held, as is the underside's ending of H. The top's reconstruction and cover were chosen, and weren't tested against others. For this record DFT relaxed all but the 36 held atoms of the slab's 123 (Si₄₉C₄₈H₂₆), in a periodic cell of 10.65 by 10.65 Å at 120° (0.98 nm²) that is 27.5 Å high. Any DFT that went into making the slab beforehand, as for its lattice constants, was done in our DFT code, another plane-wave PAW code.", "dft": "Plane-wave PAW DFT in VASP 6.6.1, with a cutoff of 500 eV, a 2×2 mesh of k-points shifted from Γ by 0.5 and 0.5 of a step, Gaussian smearing of 0.02 eV and a dipole correction. Each gas is one molecule in a box, at the same cutoff. The PAW datasets are VASP's C_GW_new, H_GW and Si, whose projectors are applied in real space on slabs. Structures were converged on r²SCAN+rVV10's own forces, to 0.03 eV/Å unless a doubt says otherwise, by our optimiser, in which a learned potential only chooses the next point. Each energy is then a single point from a fresh start, with its total moment held at a whole number. Where a closed shell on a slab had orbitals that polarise easily, or a narrow gap, a start with opposed moments was tried too, and a triplet if that won, if the gap was narrow or, in r²SCAN+rVV10, if one atom had filled and empty levels close together. A molecule with a small gap was tried at other total moments. Other methods began from r²SCAN+rVV10's moments, and on a slab kept an open shell's total. The lowest state is given, and that search can miss a lower one. The values in HSE06-D3(BJ), rev-vdW-DF2 and RPBE are such single points on r²SCAN+rVV10's structures, and not those methods' own minima or saddles. RPBE has no dispersion term, so can put a state that dispersion binds, as it does a large adsorbed molecule, far too high. Short launches in RPBE start each run, seed its spins, and print the charges of r²SCAN+rVV10's orbitals, which they then hold still. Their energies and forces, of which VASP can warn, aren't used.", "search": "Paths were searched with the potential PET-MAD (PET-MAD-S 1.6, learned from r²SCAN without spin), with D3(BJ) added. From 6 choices of reacting atoms it relaxed 99 poses with the bonds half made, tried to climb from 7 of them to saddles, and drove the bonds from 10 other starts, and found 15 paths, repeats included. The choices were of these sorts: the group's H leaves with the other site's H; the group's H leaves with the other site's H, and its Si atom bonds to that site. 3 of the lowest paths were then tried in DFT. The record gives one that runs downhill from the gas if there is one, and otherwise the lowest, preferring those without side reactions. Each saddle has a negative curvature in DFT, and was followed down on both sides. A lower path, or another reaction altogether, may exist.", "clusters": "A value “on a cluster” is the slab's in HSE06-D3(BJ), plus the named method's less HSE06-D3(BJ)'s on C5H18Si4, which is cut from each structure around the reacting atoms, with H on its 13 cut bonds. A gas is its own cluster. Those runs are PySCF's, all-electron and scalar-relativistic (X2C), with density fitting and no counterpoise correction. The functionals are in x2c-TZVPPall with added diffuse functions, and the VV10 and rVV10 terms are evaluated on densities that were converged without them. CCSD(T) is on restricted Hartree–Fock orbitals in x2c-TZVPPall, with a frozen core, and without the empty natural orbitals that MP2 and HSE06 hardly fill. MP2 adds those orbitals and the step to x2c-QZVPPall with diffuse functions, without extrapolating. Whatever the cluster leaves out, such as most of a molecule's binding by dispersion, stays the hybrid's. As a test of the cut, the change from r²SCAN+rVV10 to HSE06-D3(BJ) in the barrier differs by 0.04 eV between cluster and slab, or 1% of that value. In six other cases, ωB97M-V's values on a cluster lay a mean 0.07 eV (6%) from its values on the whole slab in our DFT code, mostly binding more, and 0.19 eV (25%) for one adsorption.", "zero_point_terms": "They are harmonic, from the vibrations of 10 atoms at and around the reacting bonds, with all the others held. Each is for r²SCAN+rVV10's own states, and needn't suit a method whose value is between others. DFT's are from central differences of 0.03 Å, which soften the turning of an X–H, so that a free H₂'s or HF's reads up to about 200i cm⁻¹. "}, "known_errors": ["This sort of step hasn't been checked against measurements. Where 17 of our saddles' energies from the gas were set against experiments, mostly for small molecules on silicon and metals, r²SCAN+rVV10 was off by 0.38 eV on average (70% of their mean size), and too low in 16. On the same structures the error was 0.30 eV (55%) in rev-vdW-DF2, 0.28 eV (51%) in RPBE. These checks, and any counts of repeated searches, are from calculations in our DFT code, another code. On our DFT code's structures for 81 cases, VASP's barriers and energies differed from that code's by a mean 0.016 eV in r²SCAN+rVV10 (1.4% of their mean size), by 0.009 eV or less in HSE06-D3(BJ) and RPBE (under 1%), and by 0.031 eV in rev-vdW-DF2 (3%). In the 38 quickest of 64 cases that were repeated whole, r²SCAN+rVV10's values differed by a median 0.013 eV (1%). But three of those searches ended with another path or site, and had values up to fourfold, or 1.5 eV, apart.", "In 94 random steps of this kind, a second search with two to four times the tries found a path more than 0.1 eV lower, or one with no barrier, in 6, where barriers averaged 1.0 eV. Six slower ones hadn't ended, and neither search can find a mechanism that wasn't among its routes.", "In our DFT code, a finer k-mesh moved barriers and reaction energies by under 0.01 eV on average (under 1%), and by 0.17 eV at most.", "Energies are electronic ones, extrapolated to no smearing, with no zero-point, thermal or entropy terms and no spin–orbit coupling. They hold for this slab and coverage, and the slab's size wasn't varied for this case."], "reacting_bonds": {"site_and_mechanism": "the group's H leaves with the other site's H, and its Si atom bonds to that site", "bonds_to_form": ["H122–H119", "Si120–Si1"], "bonds_to_break": ["Si120–H122", "Si1–H119"]}, "outcome": "One saddle was found on the path.", "values": [{"quantity": "barrier", "definition": "The energy of the saddle less that of the surface before the step.", "eV": {"r²SCAN+rVV10": 3.08, "CCSD(T) on a cluster": 3.37, "HSE06-D3(BJ)": 3.02, "rev-vdW-DF2": 2.91, "RPBE": 2.93, "ωB97M-V on a cluster": 3.32}, "agreement": "The slab's 3 methods with dispersion span 0.17 eV, or 6% of r²SCAN+rVV10's value.", "zero_point_term_to_add_eV": {"r²SCAN+rVV10": -0.11}}, {"quantity": "reverse barrier", "definition": "The energy of the saddle less that of the path's end.", "eV": {"r²SCAN+rVV10": 1.58, "CCSD(T) on a cluster": 1.79, "HSE06-D3(BJ)": 1.54, "rev-vdW-DF2": 1.61, "RPBE": 1.77, "ωB97M-V on a cluster": 1.72}, "agreement": "The slab's 3 methods with dispersion span 0.07 eV, or 4% of r²SCAN+rVV10's value.", "zero_point_term_to_add_eV": {"r²SCAN+rVV10": 0.05}}, {"quantity": "reaction energy", "definition": "The energy of the products apart less that of the surface before the step. It's negative where the step releases energy. The surface after was relaxed from this path's end, and may not be in its lowest form.", "eV": {"r²SCAN+rVV10": 1.53, "CCSD(T) on a cluster": 1.62, "HSE06-D3(BJ)": 1.53, "rev-vdW-DF2": 1.35, "RPBE": 1.16, "ωB97M-V on a cluster": 1.65}, "agreement": "The slab's 3 methods with dispersion agree on the sign, and span 0.18 eV, or 12% of r²SCAN+rVV10's value. RPBE, without dispersion, has the same sign as r²SCAN+rVV10.", "zero_point_term_to_add_eV": {"r²SCAN+rVV10": -0.17}}, {"quantity": "reaction energy before anything leaves", "definition": "The energy of the path's end less that of the surface before the step.", "eV": {"r²SCAN+rVV10": 1.5, "CCSD(T) on a cluster": 1.58, "HSE06-D3(BJ)": 1.48, "rev-vdW-DF2": 1.31, "RPBE": 1.17, "ωB97M-V on a cluster": 1.6}, "agreement": "The slab's 3 methods with dispersion agree on the sign, and span 0.19 eV, or 13% of r²SCAN+rVV10's value. RPBE, without dispersion, has the same sign as r²SCAN+rVV10.", "zero_point_term_to_add_eV": {"r²SCAN+rVV10": -0.16}}, {"quantity": "desorption energy of what leaves", "definition": "The energy of the products apart less that of the path's end. It includes the surface's relaxation afterwards, and no barrier to it was searched for.", "eV": {"r²SCAN+rVV10": 0.03, "CCSD(T) on a cluster": 0.05, "HSE06-D3(BJ)": 0.06, "rev-vdW-DF2": 0.05, "RPBE": -0.01, "ωB97M-V on a cluster": 0.05}, "agreement": "The slab's 3 methods with dispersion agree on the sign, and span 0.03 eV.", "zero_point_term_to_add_eV": {"r²SCAN+rVV10": -0.02}}], "rate_constants": {"about": "log₁₀ of rates in s⁻¹ over one saddle at one site, by harmonic transition-state theory. Each takes its method's energies, and r²SCAN+rVV10's quantum vibrations of the atoms that the zero-point terms cover, with those under 50 cm⁻¹ raised to that. The spread is that of the methods with dispersion. It isn't the whole error, since tunnelling, other paths, anharmonic motion and the other atoms' entropy are left out. None is given where a barrier is too low for the theory, or from a molecule that the method binds by under 3kT. They haven't been checked against measurements, and aren't rates of growth or etching.", "tables": [{"of": "From the surface before the step over the saddle.", "rates": [{"celsius": 1100, "log10_per_second": {"r²SCAN+rVV10": 1.7, "CCSD(T) on a cluster": 0.6, "HSE06-D3(BJ)": 1.9, "rev-vdW-DF2": 2.3, "RPBE": 2.2, "ωB97M-V on a cluster": 0.8}, "spread_in_decades": 1.7}, {"celsius": 1350, "log10_per_second": {"r²SCAN+rVV10": 3.4, "CCSD(T) on a cluster": 2.5, "HSE06-D3(BJ)": 3.6, "rev-vdW-DF2": 3.9, "RPBE": 3.9, "ωB97M-V on a cluster": 2.7}, "spread_in_decades": 1.4}, {"celsius": 1600, "log10_per_second": {"r²SCAN+rVV10": 4.7, "CCSD(T) on a cluster": 3.9, "HSE06-D3(BJ)": 4.8, "rev-vdW-DF2": 5.1, "RPBE": 5.1, "ωB97M-V on a cluster": 4.0}, "spread_in_decades": 1.2}]}]}, "notes": ["HSE06-D3(BJ)'s exact exchange is on VASP's coarser grid (PRECFOCK = Fast). "], "states": {"about": "All of these are r²SCAN+rVV10's, unless a key names another method. An atom's number is its place in the cell, and a bonded neighbour is any atom within about 1.3 times the sum of the covalent radii, which at a saddle can be a mere contact. Energies count from the surface before the step, with any arriving gas far away. An imaginary wavenumber is from DFT's curvature along a direction that the optimiser's model gave, so its size is roughly a lower limit. Stiff vibrations are the harmonic ones above 1300 cm⁻¹, of the atoms around the reacting bonds alone. A slab's gap and edges are those of the whole thin slab at its k-points, surface states and underside included, so they aren't the material's own. Those points omit Γ, so they can overstate even the slab's gap, and serve only to compare states. Where a molecule has no bound empty level, its LUMO is a state of its box. The dipole is the whole cell's, and is positive where its positive end is on top. Bader's charges are left out where their basins were doubtful, and on a slab with covalent bonds between like atoms, where their signs can mislead. Hirshfeld's are on another scale, and are usually several times smaller. ", "in_order": [{"state": "the surface before the step", "is": "a minimum", "energy_eV": 0.0, "lengths_Å": {"H122–H119": 3.78, "Si120–Si1": 3.94, "Si120–H122": 1.48, "Si1–H119": 1.49}, "stiff_vibrations_per_cm": [2189, 2225, 2235, 2237], "bonded_neighbours_Å": {"Si1": "H119 1.49, C23 1.88, C13 1.88, C15 1.88", "H119": "Si1 1.49", "Si120": "H121 1.48, H123 1.48, H122 1.48, Si5 2.39", "H122": "Si120 1.48"}, "hirshfeld_charges_e": {"Si1": 0.3, "H119": -0.07, "Si120": 0.2, "H122": -0.07}, "gap_eV": {"r²SCAN+rVV10": 3.13, "HSE06-D3(BJ)": 3.73}, "band_edges_from_the_vacuum_eV": {"r²SCAN+rVV10": {"highest_filled": -6.15, "lowest_empty": -3.02}, "HSE06-D3(BJ)": {"highest_filled": -6.53, "lowest_empty": -2.8}}, "dipole_e_Å": -0.97}, {"state": "the path's start", "is": "a minimum", "energy_eV": -0.02, "lengths_Å": {"H122–H119": 2.53, "Si120–Si1": 3.94, "Si120–H122": 1.48, "Si1–H119": 1.49}}, {"state": "the saddle", "is": "a saddle", "energy_eV": 3.08, "lengths_Å": {"H122–H119": 0.94, "Si120–Si1": 3.0, "Si120–H122": 2.21, "Si1–H119": 1.81}, "angles_deg": {"Si120–H122–H119": 175, "Si1–H119–H122": 70, "H122–Si120–Si1": 35, "H119–Si1–Si120": 78}, "imaginary_wavenumber_per_cm": 1060, "stiff_vibrations_per_cm": [1521, 1955, 2172, 2194], "bonded_neighbours_Å": {"Si1": "H122 1.73, H119 1.81, C13 1.86, C15 1.87, C23 1.89", "H119": "H122 0.94, Si1 1.81", "Si120": "H121 1.49, H123 1.49, Si5 2.32", "H122": "H119 0.94, Si1 1.73"}, "hirshfeld_charges_e": {"Si1": 0.34, "H119": -0.01, "Si120": 0.11, "H122": 0.01}, "gap_eV": {"r²SCAN+rVV10": 2.34, "HSE06-D3(BJ)": 2.79}, "dipole_e_Å": -0.98}, {"state": "the path's end", "is": "a minimum", "energy_eV": 1.5, "lengths_Å": {"H122–H119": 0.74, "Si120–Si1": 2.45, "Si120–H122": 3.31, "Si1–H119": 4.38}, "stiff_vibrations_per_cm": [2209, 2236, 4367], "bonded_neighbours_Å": {"Si1": "C15 1.88, C13 1.90, C23 1.92, Si120 2.45", "H119": "H122 0.74", "Si120": "H121 1.48, H123 1.48, Si5 2.45, Si1 2.45", "H122": "H119 0.74"}, "hirshfeld_charges_e": {"Si1": 0.26, "H119": 0.0, "Si120": 0.16, "H122": 0.0}, "gap_eV": {"r²SCAN+rVV10": 3.02, "HSE06-D3(BJ)": 3.64}, "dipole_e_Å": -0.92}, {"state": "the surface after the step", "is": "a minimum", "lengths_Å": {"Si120–Si1": 2.45}, "stiff_vibrations_per_cm": [2209, 2239], "bonded_neighbours_Å": {"Si1": "C15 1.88, C13 1.90, C23 1.92, Si120 2.45", "Si120": "H121 1.48, H123 1.48, Si1 2.45, Si5 2.45"}, "hirshfeld_charges_e": {"Si1": 0.26, "Si120": 0.16}, "gap_eV": {"r²SCAN+rVV10": 3.02, "HSE06-D3(BJ)": 3.64}, "band_edges_from_the_vacuum_eV": {"r²SCAN+rVV10": {"highest_filled": -6.07, "lowest_empty": -3.05}, "HSE06-D3(BJ)": {"highest_filled": -6.44, "lowest_empty": -2.8}}, "dipole_e_Å": -0.93}, {"state": "the leaving gas", "is": "a molecule of H₂", "lengths_Å": {"H122–H119": 0.74}, "stiff_vibrations_per_cm": [4375], "bonded_neighbours_Å": {"H119": "H122 0.74", "H122": "H119 0.74"}, "hirshfeld_charges_e": {"H119": 0.0, "H122": 0.0}, "homo_lumo_gap_eV": {"r²SCAN+rVV10": 10.86, "HSE06-D3(BJ)": 11.46}}]}, "structures": {"about": "Positions in Å of the reacting groups and the atoms that hold them, with the vacuum along +z. The slab is periodic in its plane, so two bonded atoms may be printed a cell apart. The minima and saddles are r²SCAN+rVV10's.", "the path's start": "Si1 1.78 -0.01 15.24; Si5 1.78 3.08 15.30; C13 3.55 0.00 14.62; C15 0.89 1.54 14.64; C23 0.89 -1.54 14.62; H119 1.79 -0.03 16.73; Si120 1.78 3.08 17.69; H121 1.10 4.29 18.21; H122 1.07 1.89 18.22; H123 3.17 3.06 18.21", "the saddle": "Si1 1.80 0.04 15.24; Si5 1.78 3.04 15.29; C13 3.57 0.01 14.66; C15 0.87 1.52 14.58; C23 0.89 -1.51 14.66; H119 2.17 -0.95 16.71; Si120 1.88 2.10 17.42; H121 0.63 2.26 18.20; H122 2.03 -0.05 16.95; H123 3.00 2.52 18.30", "the path's end": "Si1 1.78 0.10 15.29; Si5 1.78 2.98 15.29; C13 3.56 0.01 14.63; C15 0.84 1.54 14.53; C23 0.90 -1.51 14.70; H119 1.73 -1.62 19.31; Si120 1.85 1.54 17.27; H121 0.60 1.54 18.06; H122 1.46 -0.94 19.44; H123 2.96 1.54 18.26"}, "run_times": ["relaxations with the learned potential PET-MAD and D3(BJ) (123 atoms): 27 s on 8 vCPUs (AMD EPYC).", "search for the step's paths with the learned potential PET-MAD and D3(BJ) (123 atoms): 1,166 s on 16 vCPUs (AMD EPYC).", "single points of a molecule or a capped cluster in HSE06-D3(BJ), ωB97M-V, r²SCAN+rVV10, in a triple-zeta basis, in PySCF, 5 runs (2 to 27 atoms): 6 to 274 s each on 8 vCPUs (AMD EPYC).", "CCSD(T) of a molecule or a capped cluster in a triple-zeta basis, with MP2 in a quadruple-zeta one, in PySCF, 4 runs (25 to 27 atoms): 550 to 849 s each on 16 vCPUs (AMD EPYC).", "CCSD(T) of a molecule or a capped cluster in a triple-zeta basis, with MP2 in a quadruple-zeta one, in PySCF (2 atoms): 6 s on 8 vCPUs (AMD EPYC)."]}